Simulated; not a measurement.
{"formula": "Rb2CrSe3", "space_group": "Cmcm", "property": "plasma frequency and Fermi velocity", "method": {"name": "r²SCAN+rVV10", "program": "The DFT code and BoltzTraP2 26.3.1", "known_error": "In our tests on 28 metals, its plasma frequencies missed the measured ones by 13% in the median and were mostly too high, most of all in the magnets Fe and FeSn, at 1.7 and 2.6 times the measured."}, "notes": ["BoltzTraP2 interpolated the bands from 4725 irreducible k-points. The sums over the Fermi surface are at 300 K, without spin–orbit coupling. The plasma frequency is Drude's, unscreened. All electrons are taken to have one mean free path λ, which isn't calculated. Correlations that make electrons heavier are left out.", "These are the figures of the magnetic order that is given, and can change much with that order.", "The remaining notes are on the crystal's structure and ground state.", "Without a U, r²SCAN+rVV10 can turn an insulating sulfide or selenide with moments into a metal, as r²SCAN did GaV₄S₈ in our tests, though most such metals had no gap in HSE06 either.", "r²SCAN+rVV10 can give a metal moments that are too large, or that the real one lacks, and can choose the wrong order."], "caution": "The crystal's structure or ground state is in some doubt; see the notes after the results.", "values": {"plasma_frequency_eV": 1.05, "rms_fermi_velocity_1e5_m_per_s": 1.89, "resistivity_times_mean_free_path_1e-16_ohm_m2": 90.4, "lowest_plasma_frequency_eV": 0.68, "highest_plasma_frequency_eV": 1.44, "resistivity_times_mean_free_path_along_best_axis_1e-16_ohm_m2": 51.7, "resistivity_times_mean_free_path_along_worst_axis_1e-16_ohm_m2": 187, "spin_polarisation_of_current_percent": 100}, "structure": {"cell": {"a": 12.119, "b": 9.065, "c": 6.605}, "sites": [["Rb", "8g", 0.1514, 0.1659, 0.25], ["Cr", "4c", 0, 0.5791, 0.25], ["Se", "4c", 0, 0.8354, 0.25], ["Se", "8e", 0.3631, 0, 0]], "relaxed_in": "r²SCAN+rVV10", "starting_structure": "a calculated one from the Alexandria database"}, "ground_state": {"method": "r²SCAN+rVV10", "program": "dft", "energy_above_hull_meV_per_atom": 76, "magnetic_order": "ferromagnetic"}, "notes_on_the_results": {"notes": ["The plasma frequency is 1.44 eV along c, 0.85 along b and 0.68 along a, with a root mean square of 1.05.", "The resistivity times λ is 51.7 × 10⁻¹⁶ Ω m² along c, 118 along b and 187 along a, with a harmonic mean of 90.4.", "The mean plasma frequency is 1.05 eV for the majority spin and 0.00 eV for the minority spin, which add in squares. In these sums the two spins have 0.36 and 0.00 states per eV and atom. With one relaxation time, the current's spin polarisation is 100%, in favour of the majority spin.", "The remaining notes are on the crystal's structure and ground state.", "Another structure of this formula, one from Alexandria in space group C2/c, lies 13 meV per atom below the crystal."]}, "run_times": {"this_property": ["r²SCAN+rVV10 single point with band energies, 18 runs (12 atoms, 256 k-points, spin-polarised): from 33 s (bands at 45 k-points) to 2.4 min (bands at 787 k-points) on 16 vCPUs (Intel Xeon), summing to 29 min.", "BoltzTraP2, band interpolation and Boltzmann transport, 5 runs (12 atoms, 7 bands): from 2 s (45 irreducible k-points) to 15 s (1,768 irreducible k-points) on 4 vCPUs (AMD EPYC), summing to 26 s.", "BoltzTraP2, band interpolation and Boltzmann transport (12 atoms, 7 bands, 4,725 irreducible k-points): 76 s on 32 vCPUs (AMD EPYC).", "Together these used 8.5 vCPU-hours."]}}